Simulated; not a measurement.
{"formula": "Ca2SbSe", "space_group": "C2/m", "property": "optical response and colour of a metal", "method": {"name": "r²SCAN+rVV10", "program": "dft", "known_error": "In our tests on 21 metals, its reflectance near 633 nm missed the measured one by 4 percentage points in the median, but by 19 to 28 in copper, TiN and AuAl₂, and in an earlier test by 38 in VN."}, "notes": ["The spectrum is that of independent particles, without local fields or spin–orbit coupling. The free electrons' damping isn't calculated, but taken as 0.1 eV. The transitions between bands are smeared by 0.1 eV, and their lifetimes, which would smooth peaks and dips, are left out.", "The lowest plasmon is taken as the first energy at which ε₁ rises through zero with an ε₂ under 2, or under 5 if that zero is sharp. The strongest peak of energy loss can lie far higher."], "structure": {"cell": {"a": 6.948, "b": 4.24, "c": 8.122, "beta": 108.05}, "sites": [["Ca", "4i", 0.2431, 0, 0.7222], ["Sb", "2a", 0, 0, 0], ["Se", "2d", 0, 0.5, 0.5]], "relaxed_in": "r²SCAN+rVV10", "starting_structure": "a calculated one from the Alexandria database"}, "values": {"unscreened_plasma_energy_of_free_electrons_eV": 3.5, "least_unscreened_plasma_energy_over_polarisations_eV": 0.17, "polarisation_of_plasmon_and_onset": "in the direction in which the crystal conducts best", "lowest_plasmon_eV": 2.35, "interband_onset_eV": 0.56, "width_of_clear_window_above_plasmon_eV": 0.0, "reflectance_percent": {"450 nm": 18, "550 nm": 25, "633 nm": 38, "650 nm": 40}, "permittivity_at_633_nm": {"ε1": 1.9, "ε2": 1.8}, "dip_in_reflectance": {"wavelength_nm": 510, "reflectance_percent": 16}, "interband_ε2": {"0.5 eV": 1.4, "0.75 eV": 4.3, "1 eV": 7.8, "1.25 eV": 5.8, "1.5 eV": 2.6, "2 eV": 1.6, "3 eV": 3.4, "5 eV": 6.7}, "colour_CIELAB": {"L*": 58, "a*": 15, "b*": 15, "C*": 21}, "sunlight_absorbed_by_an_opaque_piece_percent": 60, "daylight_through_a_10_nm_film_percent": 74, "width_of_hyperbolic_range_eV": 0.96, "absorption_of_a_small_sphere_in_water_um2_per_um3": {"400 to 700 nm": 19, "700 to 1350 nm": 12}, "mean_interband_ε2_from_800_to_2500_nm": 4.9}, "ground_state": {"method": "r²SCAN+rVV10", "program": "dft", "energy_above_hull_meV_per_atom": 109, "magnetic_order": "none"}, "notes_on_the_results": {"notes": ["A reflectance is a flat surface's at normal incidence, and the colour is that of its mirror reflection in daylight. They and ε are means over polarisations. The film is free-standing, and the sunlight is AM1.5G. The sphere is far smaller than the wavelength, and a value for a range is a mean over photon energy. The dip is the lowest clear local minimum from 390 to 750 nm, and its place is only rough.", "The crystal is so anisotropic that the film is calculated from the whole tensor of ε, and not from its mean. The film's value is the daylight that passes through flat grains which are much wider than the wavelength, averaged over all their orientations, for unpolarised light that falls face on. A single crystal 10 nm thick would pass 62 to 82%, depending on its orientation. A film whose grains are far smaller than its thickness would pass 74%, by Bruggeman's effective medium. We haven't tested either model of the grains against a measured film, and grains of a size between them can give a value outside both.", "The free electrons' plasma energy is 3.50 eV (4.8 along a, 3.8 along b and 0.2 perpendicular to the ab plane). The plasmon is given for light polarised in the direction in which the crystal conducts best. With the transitions between bands, the lowest plasmon lies at 2.35 eV, where that polarisation's ε₁ rises through zero and ε₂, with the free electrons' part, is 1.3.", "Up to 8 eV, the mean ε₂ of the transitions between bands has local peaks of 8.3 at 1.1 eV and 8.2 at 5.6 eV. For light polarised in the direction in which the crystal conducts best, the ε₂ of the transitions between bands first reaches 1 at 0.56 eV. It is over 1 at the plasmon, so no clear window, in which it would stay under 1, opens there.", "At 633 nm, by axis, ε is −3.4 + 2.1i along a, −0.18 + 2.9i along b and 9.3 + 0.38i perpendicular to the ab plane. Depending on the polarisation, the reflectance runs from 25 to 63%, a contrast of 38 points.", "Between 0.5 and 5 eV, a small sphere of it in water absorbs with its most prominent peak at 1.97 eV, where its cross-section for each volume is 43 μm² per μm³ and ε is −3.2 + 2.1i for the polarisation that absorbs most. The sphere's plasmon needs ε₁ near −3.5 and a small ε₂.", "From 1.19 eV to 2.15 eV the crystal is hyperbolic: ε₁ is negative for one polarisation and positive for another, and in both larger in size than ε₂. The loss matters least at 1.48 eV, where ε is −9.6 + 5.6i along a and 8.3 + 0.21i perpendicular to the ab plane. Its lower end is set by the negative ε₁, and just beyond it ε is −8.3 + 8.5i along b. Its upper end is set by the negative ε₁, and just beyond it ε is −1.6 + 1.6i along a. The next widest such range is from 0.30 to 0.89 eV."]}, "run_times": {"this_property": ["r²SCAN+rVV10 single point with independent-particle optics (4 atoms, 605 k-points, 68 bands, k·p interpolation between the k-points): 50 s on 4 vCPUs (AMD EPYC)."]}}